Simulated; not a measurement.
{"series": "Al0.67Sc0.33N with n Ca on cation sites and n Hf on cation sites, in a cell of 48 formula units, stress-free", "what_changes": "the number n", "about": "These values are gathered from the members' own records, and the series may have further members that aren't given here. A pair of members is compared in the methods that have both. The methods disagree on it if two put it in opposite orders, each by more than any stated margin, and it's otherwise too close to tell if one is within that margin. Signs are counted likewise. A percentage is null where the mean size is within the margin. Agreement between methods doesn't show that they're right.", "quantities": [{"quantity": "the rock salt phase's energy over the wurtzite phase's, in meV per formula unit"}, {"quantity": "the wurtzite phase's gap, in eV", "methods_and_checks": ["DFT, from structures that the learned potential PET-MAD proposed. Each semilocal functional has its own relaxations, and any other method is a single point on those of r²SCAN+rVV10. The gap counts a defect's level. The nearest checks against measurements follow. The HSE06 gap, against AlScN, AlBN, AlYN and ZnMgO films: 12% off on 13 values (mark 10%); the changes are 39% off; 7 of 8 go the right way. This missed our marks."], "agreement": {"margin": 0.03, "all methods": {"on_each_pair's_order": {"agree": 5, "disagree": 0, "too_close_to_tell": 1}}, "r²SCAN against r²SCAN+rVV10": {"on_each_pair's_order": {"agree": 5, "disagree": 0, "too_close_to_tell": 1}, "mean_difference": 0.0275, "mean_absolute_difference_as_percent_of_the_mean_size": 0.8}, "PBEsol against r²SCAN+rVV10": {"on_each_pair's_order": {"agree": 6, "disagree": 0}, "mean_difference": -0.425, "mean_absolute_difference_as_percent_of_the_mean_size": 12.9}, "HSE06 against r²SCAN+rVV10": {"on_each_pair's_order": {"agree": 6, "disagree": 0}, "mean_difference": 0.857, "mean_absolute_difference_as_percent_of_the_mean_size": 26.0}}}, {"quantity": "the barrier to uniform reversal by the layered hexagonal structure, in meV per formula unit"}, {"quantity": "the barrier on the lowest free path found, in meV per formula unit"}, {"quantity": "the polarisation that reverses by the layered hexagonal structure, in μC/cm²", "methods_and_checks": ["DFT, from structures that the learned potential PET-MAD proposed. Each semilocal functional has its own relaxations, and any other method is a single point on those of r²SCAN+rVV10. The nearest checks against measurements follow, for r²SCAN+rVV10. The polarisation, against the remanent one of AlScN, AlBN, AlYN, AlGdN, GaScN and ZnMgO films: 7% off on 15 values (mark 10%); the changes are 37% off; 6 of 6 go the right way. This met our marks."], "agreement": {"margin": 0.3, "all methods": {"on_each_pair's_order": {"agree": 6, "disagree": 0}}, "r²SCAN against r²SCAN+rVV10": {"on_each_pair's_order": {"agree": 6, "disagree": 0}, "mean_difference": 1.45, "mean_absolute_difference_as_percent_of_the_mean_size": 1.4}, "PBEsol against r²SCAN+rVV10": {"on_each_pair's_order": {"agree": 6, "disagree": 0}, "mean_difference": -4.02, "mean_absolute_difference_as_percent_of_the_mean_size": 3.9}}}]}